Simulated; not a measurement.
{"formula": "Zr3Au4Al2", "space_group": "C2/m", "property": "plasma frequency and Fermi velocity", "method": {"name": "r²SCAN", "program": "The DFT code and BoltzTraP2 26.3.1", "known_error": "In our tests on 28 metals, its plasma frequencies missed the measured ones by 13% in the median and were mostly too high, most of all in the magnets Fe and FeSn, at 1.7 and 2.6 times the measured."}, "notes": ["BoltzTraP2 interpolated the bands from 956 irreducible k-points. The sums over the Fermi surface are at 300 K, without spin–orbit coupling. The plasma frequency is Drude's, unscreened. All electrons are taken to have one mean free path λ, which isn't calculated. Correlations that make electrons heavier are left out.", "These are the figures of the magnetic order that is given, and can change much with that order."], "caution": "The crystal's structure or ground state is in some doubt; see the notes after the results.", "structure": {"cell": {"a": 10.026, "b": 4.594, "c": 8.481, "beta": 122.7}, "sites": [["Zr", "2a", 0, 0, 0], ["Zr", "4i", 0.3377, 0, 0.3272], ["Au", "4i", 0.0687, 0, 0.3936], ["Au", "4i", 0.2912, 0, 0.9443], ["Al", "4i", 0.384, 0, 0.7144]], "relaxed_in": "r²SCAN", "starting_structure": "a calculated one from the Alexandria database"}, "values": {"plasma_frequency_eV": 4.27, "rms_fermi_velocity_1e5_m_per_s": 5.5, "resistivity_times_mean_free_path_1e-16_ohm_m2": 15.5, "lowest_plasma_frequency_eV": 3.07, "highest_plasma_frequency_eV": 5.96, "resistivity_times_mean_free_path_along_best_axis_1e-16_ohm_m2": 8.36, "resistivity_times_mean_free_path_along_worst_axis_1e-16_ohm_m2": 27.6, "spin_polarisation_of_current_percent": 2}, "ground_state": {"method": "r²SCAN", "program": "dft", "energy_above_hull_meV_per_atom": 27, "magnetic_order": "ferrimagnetic", "kind_of_order_is_decided_in_this_method": false}, "notes_on_the_results": {"notes": ["The plasma frequency is 5.96 eV at 19° from the normal to the bc plane, 3.13 at 19° from c and 3.07 along b, with a root mean square of 4.27.", "The resistivity times λ is 8.36 × 10⁻¹⁶ Ω m² at 20° from the normal to the bc plane, 26.2 at 20° from c and 27.6 along b, with a harmonic mean of 15.5.", "The mean plasma frequency is 3.05 eV for the spin of the positive moments and 2.99 eV for the spin of the negative moments, which add in squares. In these sums the two spins have 0.22 and 0.20 states per eV and atom, with root-mean-square velocities of 5.42 and 5.59 × 10⁵ m/s. With one relaxation time, the current's spin polarisation is 2%, in favour of the spin of the positive moments.", "The remaining notes are on the crystal's structure and ground state.", "The magnetic order is undecided, since the lowest states are too close to rank with confidence. DFT often gives a metal weak moments that the real one lacks, so this one's may not be real."]}, "run_times": {"this_property": ["r²SCAN single point with band energies, 6 runs (9 atoms, 576 k-points, spin-polarised): from 30 s (bands at 375 k-points) to 47 s (bands at 478 k-points) on 16 vCPUs (AMD EPYC), summing to 3.9 min.", "BoltzTraP2, band interpolation and Boltzmann transport, 3 runs (9 atoms, 10 bands): from 5 s (143 irreducible k-points) to 10 s (956 irreducible k-points) on 4 vCPUs (AMD EPYC), summing to 22 s.", "Together these used 64 vCPU-minutes."]}}